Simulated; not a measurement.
{"formula": "Cs3As5O9", "space_group": "P31m", "property": "lattice thermal conductivity", "of": {"temperature_K": 300}, "method": {"name": "harmonic phonons by finite displacements in r²SCAN", "program": "Our DFT code for the forces and phonopy 4.13 for the interpolation, with our own scripts for the force constants and sums", "known_error": "In our tests of r²SCAN, 11 of 136 crystals with a measured structure had an imaginary mode, and in 7 crystals whose lowest mode was at 20i to 73i cm⁻¹, VASP's lay within 9 cm⁻¹ of it."}, "notes": ["The remaining notes are on the crystal's structure and ground state.", "The gap in r²SCAN is typically 20 to 30% too narrow, by our tests."], "caution": "Some of these results are doubtful; see the notes after them.", "values": {"conductivity_W_per_m_K": null}, "structure": {"cell": {"a": 8.586, "c": 6.039}, "sites": [["Cs", "3c", 0.3703, 0, 0], ["As", "2b", "1/3", "2/3", 0.473], ["As", "3c", 0.7385, 0, 0.5046], ["O", "3c", 0.6822, 0, 0.2386], ["O", "6d", 0.1839, 0.7123, 0.629]], "relaxed_in": "r²SCAN", "starting_structure": "a measured one from the Crystallography Open Database"}, "ground_state": {"method": "r²SCAN", "program": "our DFT code", "energy_above_hull_meV_per_atom": 0, "magnetic_order": "none"}, "notes_on_the_results": {"notes": ["No conductivity was calculated, since the Boltzmann equation needs every phonon to be real.", "There are imaginary modes at 2 of the 4 wavevectors that were calculated. The lowest calculated mode is 34i cm⁻¹ at Γ. It has 84% of its kinetic energy on O, and moves the atoms mostly perpendicular to c. O moves furthest. So the crystal would distort at 0 K, unless zero-point motion prevents it. Heat can make such a structure stable, which harmonic phonons can't show."]}, "run_times": {"this_property": ["Our DFT code, r²SCAN single point (17 atoms, 48 k-points): 31 s on 4 vCPUs (AMD EPYC).", "Our DFT code, r²SCAN single point, 84 runs: from 9 s (17 atoms, 48 k-points) to 32 s (34 atoms, 24 k-points) on 16 vCPUs, summing to 28 min.", "Our DFT code, r²SCAN DFPT permittivity and Born charges with their ground state (17 atoms, 36 k-points, further k-points of its own for the field's response): 17 s on 16 vCPUs (AMD EPYC).", "phonopy, phonon spectrum and thermal properties from given force constants (17 atoms): 9 s on 4 vCPUs (Intel Xeon).", "phonopy, phonon density of states from given force constants (17 atoms): 4 s on 4 vCPUs (Intel Xeon).", "Together these used 7.6 vCPU-hours."]}}